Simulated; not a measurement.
{"molecule": "TaCl3(OiPr)2", "what": "The cross section and rate for the ionisation of trichlorodiisopropoxotantalum by electrons, with its polarisability, in the gas", "formula": "C6H14Cl3O2Ta", "ligands": {"OiPr": "isopropoxo"}, "about": "Each species is calculated as one molecule in vacuum, in its lowest form found. Molecules are chosen to fill series, and some have never been made.", "series": ["The ions of TaCl3X2, in the gas", "The ions of TaCl₅₋ₙ(OiPr)ₙ, in the gas", "The ions of TaCl3(OiPr)ₙ, in the gas"], "method": {"structure": "The lowest form found of the neutral, a singlet, from starts that the learned potential OrbMol-v2 proposed. It was relaxed in ωB97X-D3(BJ), in PySCF.", "cross_section": "The binary-encounter-Bethe (BEB) model of Kim and Rudd (Phys. Rev. A 50, 3954), a formula with no fitted constant, on the binding and kinetic energies of Hartree–Fock orbitals from PySCF 2.15.1. Those are in def2-TZVP. The level with the largest share (91%) of the orbital that ωB97X-D3(BJ)'s ion lacks is moved to ωB97M-V's vertical ionisation energy, as is any that lies above that, and the others keep Hartree–Fock's energies, which are often too deep. The rates depend strongly on those levels, so they're rougher than the peak. It's the total over all the ions that a collision gives, but leaves out excitation followed by autoionisation. Orbitals of like energies are listed together. Atoms beyond Ne have that basis uncontracted, and SBKJC core potentials, after Huo and Kim (Chem. Phys. Lett. 319, 576). Ionisation from those cores is left out.", "on_G₀W₀'s_levels": "The same sum, on ωB97X-D3(BJ)'s orbitals in that basis, with their binding energies from PySCF's G₀W₀ (density-fitted, by analytic continuation), and with no level moved. Each estimates a band of the photoelectron spectrum, without spin–orbit coupling, though beyond about 20 eV a real band often breaks up into satellites. Levels that DFT puts deeper than 40 eV only keep DFT's energies, and are marked so. A level's make-up is Löwdin's, in the free atoms' orbitals.", "dipole_and_polarisability": "ωB97M-V without its VV10 term, in PySCF, with all electrons in x2c-TZVPPall and diffuse functions. The polarisability is the electronic part alone, from the dipole in small static fields."}, "checks_against_measurements": ["On 1 measured peak cross section of a transition metal's compound, BEB on Hartree–Fock's levels is off by 0.30 Å² (2.0%), but that is too few to judge. BEB on G₀W₀'s levels is off by 9.7%.", "The rates, and the cross sections away from the peak, aren't checked.", "On 23 measured first photoelectron bands of transition metals' compounds (mostly closed shells), G₀W₀ is off by a mean of 0.25 eV (2.6%) and at most 0.7 eV, which passes the limit of 5% that was set beforehand. Their deeper levels aren't checked.", "On 16 measured polarisabilities (of hydrides, halides, three metallocenes and OsO4), ωB97M-V is off by a mean of 0.31 Å³ (3.6%), which passes the limit of 6% that was set beforehand, as do its trends. It had no case like this one, so this counts as unchecked."], "vertical_ionisation_energy_eV": {"ωB97M-V": 10.39, "PBE0-D3(BJ)": 9.94, "r²SCAN-D4": 9.56, "B2GP-PLYP-D3(BJ)": 10.29}, "Hartree–Fock_orbitals_[binding_eV,kinetic_eV,electrons]": [[11.5, 25.6, 2, "moved to the ionisation energy"], [12.0, 27.0, 4], [12.1, 33.2, 4], [12.6, 37.7, 2], [13.1, 38.8, 2], [13.3, 34.1, 4], [13.6, 32.0, 2], [13.9, 22.8, 2], [14.2, 30.0, 2], [14.5, 35.1, 2], [14.9, 31.2, 4], [15.2, 28.4, 6], [15.2, 31.9, 2], [15.6, 37.6, 4], [17.1, 39.5, 2], [17.5, 38.6, 4], [17.7, 35.0, 2], [19.1, 38.7, 4], [22.5, 42.0, 4], [26.0, 35.2, 4], [28.5, 16.3, 2], [28.8, 41.7, 2], [28.9, 23.7, 2], [28.9, 31.2, 2], [29.4, 16.4, 2], [37.1, 71.2, 4], [53.0, 46.5, 6], [91.9, 36.2, 2], [306.4, 435.9, 12], [560.4, 794.4, 4]], "BEB_cross_section_Å²": {"12 eV": 0.224, "15 eV": 2.43, "20 eV": 9.03, "30 eV": 19.0, "50 eV": 27.9, "70 eV": 30.1, "100 eV": 29.7, "200 eV": 23.9, "500 eV": 14.2, "1000 eV": 8.61}, "its_peak": {"eV": 78, "Å²": 30.2}, "BEB_rate_coefficient_for_Maxwellian_electrons_m³_per_s": {"kT = 2 eV": {"value": 3.6e-16, "with_the_methods'_highest_and_lowest_ionisation_energies": [3.6e-16, 4.4e-16]}, "kT = 3 eV": {"value": 3.9e-15, "with_the_methods'_highest_and_lowest_ionisation_energies": [3.9e-15, 4.2e-15]}, "kT = 5 eV": {"value": 3.1e-14, "with_the_methods'_highest_and_lowest_ionisation_energies": [3.1e-14, 3.2e-14]}, "kT = 10 eV": {"value": 1.9e-13, "with_the_methods'_highest_and_lowest_ionisation_energies": [1.9e-13, 1.9e-13]}}, "on_G₀W₀'s_levels": {"G₀W₀_levels_[binding_eV,kinetic_eV,electrons,make-up]": [[10.5, 26.1, 2, "98% Cl 3p"], [10.9, 36.1, 4, "68% Cl 3p, 22% O 2p"], [11.0, 33.6, 2, "75% Cl 3p"], [11.1, 26.1, 2, "92% Cl 3p"], [11.3, 43.4, 2, "39% Cl 3p, 35% O 2p"], [11.8, 39.2, 2, "34% Cl 3p, 26% C 2p"], [12.1, 31.6, 2, "42% Cl 3p, 24% C 2p"], [12.2, 35.9, 2, "35% Cl 3p, 30% C 2p"], [12.5, 31.5, 2, "34% C 2p, 32% Cl 3p"], [12.7, 24.2, 2, "68% Cl 3p"], [13.2, 31.2, 2, "40% C 2p, 28% Cl 3p"], [13.4, 35.2, 2, "48% C 2p, 32% H 1s"], [13.6, 30.8, 4, "37% Cl 3p, 21% C 2p"], [13.9, 34.8, 2, "40% C 2p, 29% H 1s"], [14.0, 30.7, 2, "30% Cl 3p, 28% C 2p"], [14.3, 29.3, 4, "55% C 2p, 33% H 1s"], [14.3, 36.1, 4, "38% C 2p, 24% O 2p"], [15.5, 38.0, 4, "48% C 2p, 30% O 2p"], [16.1, 34.6, 4, "55% C 2p"], [17.2, 38.2, 4, "44% C 2p, 30% O 2p"], [20.0, 43.8, 4, "25% C 2s, 24% H 1s"], [23.0, 36.1, 4, "48% C 2s, 32% H 1s"], [23.7, 16.3, 2, "97% Cl 3s"], [24.3, 23.3, 2, "63% Cl 3s"], [24.5, 17.0, 2, "79% Cl 3s"], [24.7, 33.3, 2, "33% C 2s, 30% Cl 3s"], [25.0, 43.5, 2, "51% C 2s, 20% H 1s"], [31.1, 70.9, 4, "63% O 2s"], [47.6, 46.4, 6, "96% Ta 5p", "DFT's"], [82.0, 36.6, 2, "97% Ta 5s", "DFT's"], [280.5, 435.5, 12, "99% C 1s", "DFT's"], [524.1, 793.8, 4, "100% O 1s", "DFT's"]], "BEB_cross_section_Å²": {"12 eV": 0.704, "15 eV": 4.38, "20 eV": 12.4, "30 eV": 23.9, "50 eV": 33.2, "70 eV": 35.2, "100 eV": 34.3, "200 eV": 27.2, "500 eV": 15.9, "1000 eV": 9.65}, "its_peak": {"eV": 74, "Å²": 35.2}, "BEB_rate_coefficient_for_Maxwellian_electrons_m³_per_s": {"kT = 2 eV": 6.2e-16, "kT = 3 eV": 5.9e-15, "kT = 5 eV": 4.3e-14, "kT = 10 eV": 2.4e-13}, "agreement": "Its first level, at 10.55 eV, is 1% above ωB97M-V's vertical ionisation energy without its spin–orbit shift. Its peak is 17% above that on Hartree–Fock's levels, and its rate at kT = 3 eV is 53% above theirs."}, "in_ωB97M-V": {"dipole_moment_D": 4.55, "mean_polarisability_Å³": 25.5}, "atoms_in_ωB97X-D3(BJ)_Å": "Ta 0.000 0.000 0.000; Cl 1.742 1.118 -1.096; Cl -1.054 2.019 0.417; Cl -1.785 -1.074 1.161; C -0.015 -3.355 -1.354; C -0.932 -2.276 -1.909; C -1.019 -2.268 -3.426; O -0.456 -0.993 -1.481; H 1.012 -3.214 -1.728; H -0.004 -3.323 -0.254; H -0.366 -4.351 -1.663; H -1.938 -2.382 -1.466; H -1.663 -1.447 -3.773; H -1.443 -3.219 -3.784; H -0.019 -2.141 -3.868; C 1.377 -0.668 3.594; C 1.300 -1.591 2.389; C 2.530 -2.464 2.201; O 1.130 -0.790 1.213; H 0.465 -0.056 3.667; H 2.249 0.000 3.512; H 1.472 -1.259 4.518; H 0.393 -2.217 2.460; H 3.433 -1.842 2.098; H 2.657 -3.126 3.071; H 2.431 -3.088 1.300", "run_times": ["ωB97X-D3(BJ) relaxations of a neutral species, with its vibrations, and its single points in four functionals and with spin–orbit coupling, and its ions at that structure, its Hartree–Fock orbitals and its dipole in small fields, in PySCF (26 atoms): 3,559 s on 16 vCPUs (AMD EPYC).", "ωB97X-D3(BJ) single points of a neutral and its cation, with the neutral's Hartree–Fock orbitals and G0W0 levels, in PySCF (26 atoms): 599 s on 16 vCPUs (Intel Xeon)."]}